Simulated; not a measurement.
{"formula": "Ca2Cu2Sn", "space_group": "Immm", "property": "Mössbauer parameters", "of": {"nucleus": "119Sn"}, "method": {"name": "r²SCAN", "program": "dft", "known_error": "In our tests its isomer shifts missed 27 measured ones by 0.12 mm/s on average, and its splittings were typically a quarter off, and too large for tin(II)."}, "notes": ["The parameters are for atoms at rest. Velocities are for the γ ray of 23.87 keV. The splitting has the sign of eQVzz, for the excited level's tabulated quadrupole moment Q of −132 mb (Stone, IAEA, INDC(NDS)-0833, 2021).", "The isomer shift is against CaSnO₃ or SnO₂, from the density at the nucleus by a straight line that is fitted to the measured shifts of 27 sites. How well it ranks similar crystals hasn't been tested.", "Spin–orbit coupling is left out, which can move the gradients at and beside Sn. In our tests it moved some heavy elements' by next to nothing, and Bi's in Bi₂Se₃ by over half."], "structure": {"cell": {"a": 4.456, "b": 5.624, "c": 8.726}, "sites": [["Ca", "4i", 0, 0, 0.2997], ["Cu", "4g", 0, 0.2813, 0], ["Sn", "2b", 0, 0.5, 0.5]], "relaxed_in": "r²SCAN", "starting_structure": "a calculated one from the Alexandria database"}, "values": {"sites": {"Sn": {"isomer_shift_mm_per_s": 1.67, "quadrupole_splitting_mm_per_s": -0.31, "Vzz_1e21_V_per_m2": 3.71, "asymmetry": 0.19, "Vzz_axis": "along c"}}}, "ground_state": {"method": "r²SCAN", "program": "dft", "energy_above_hull_meV_per_atom": 71, "magnetic_order": "none"}, "notes_on_the_results": {"notes": ["By Löwdin's projections, Sn's valence shell holds 1.44 s and 3.65 p electrons, of which the p orbital along the axis of Vzz holds 1.23 electrons, and the two across it 1.21 each on average. These counts move charge from anions to cations, so they compare only between sites with like neighbours, and to about 0.03 electron. In our tests an imbalance of under 0.2 electron followed the gradient poorly. In a few test crystals an s electron was worth about +3.6 mm/s of shift, and a p electron −0.4."]}, "run_times": {"this_property": ["r²SCAN single point with electric field gradients (5 atoms, 3,840 k-points): 16 s on 16 vCPUs (AMD EPYC).", "r²SCAN single point with electric field gradients (5 atoms, 1,944 k-points): 21 s on 4 vCPUs (AMD EPYC).", "r²SCAN single point (5 atoms, 864 k-points): 23 s on 4 vCPUs (AMD EPYC).", "Together these used 7.2 vCPU-minutes."]}}